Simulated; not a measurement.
{"formula": "ScZr2As2", "space_group": "P4/mbm", "property": "orbital make-up of the electronic states", "method": {"name": "r²SCAN, with Löwdin's projections of the states", "program": "our DFT code", "known_error": "In our tests on 61 crystals, our DFT code and VASP agreed within 0.05 eV on a centre and 1 point on a share nine times in ten, but another choice of orbitals often changes a share by 10 to 60% of itself, and typically moves a centre by 0.1 eV, or by 0.3 for an early metal's d and 0.7 for a metal's p."}, "notes": ["Our DFT code projects the states on free atoms' orbitals, made orthogonal by Löwdin's method, and our own script averages over energy, so counts and shares are approximate.", "A shell's centre is the mean energy of the middle 80% of its filled states, over all its element's atoms, and its marks are the means around their 10% and 90% points. Its count includes its share of the bonds, so a formally empty shell has one too.", "Energies are from the Fermi level, and states are counted down to −17 eV. A shell may have gaps between its marks, so its centre is a mean and needn't be a level. Weight in a distant band can pull a mark far out, and the centre too.", "Densities of states are of both spins, and are converged to about 5%, except beside narrow peaks and in dips. Those at the Fermi level are averaged over about 0.1 eV, so beside a steep edge they take in its tail.", "The rest of the states lies in shells that aren't named, such as most elements' outer s, or in no orbital, as between the atoms. Most metals' empty p shells aren't projected on, so their neighbours' counts and shares take in part of that weight.", "The d shell of Sc is wide enough to take in part of the neighbours' states, so its weight in the filled states and at the Fermi level can be too high."], "values": {"filled_shells": {"Sc 3d": {"electrons_per_atom": 1.9, "centre_eV": -1.63, "lower_mark_eV": -5.8, "upper_mark_eV": -0.2}, "Zr 4d": {"electrons_per_atom": 3.2, "centre_eV": -2.3, "lower_mark_eV": -7.0, "upper_mark_eV": -0.3}, "As 4s": {"electrons_per_atom": 1.5, "centre_eV": -11.77, "lower_mark_eV": -12.6, "upper_mark_eV": -10.0}, "As 4p": {"electrons_per_atom": 3.8, "centre_eV": -3.87, "lower_mark_eV": -5.5, "upper_mark_eV": -2.0}}, "states_at_the_fermi_level_per_eV_per_atom": 0.42, "mean_states_per_eV_per_atom_in_ranges_from_the_fermi_level": {"−1.5 to 0 eV": 0.64, "−0.3 to 0 eV": 0.81, "0 to 0.3 eV": 0.3, "0 to 1.5 eV": 0.6}, "shares_at_the_fermi_level_percent": {"Zr 4d": 56, "Sc 3d": 33, "As 4p": 3, "As 4s": 1, "the rest": 7}, "states_at_the_fermi_level_per_eV_per_atom_of_its_element": {"Sc 3d": 0.7, "Zr 4d": 0.59, "As 4s": 0.007, "As 4p": 0.036}}, "structure": {"cell": {"a": 7.302, "c": 3.65}, "sites": [["Sc", "2a", 0, 0, 0], ["Zr", "4h", 0.1528, 0.6528, 0.5], ["As", "4g", 0.3534, 0.8534, 0]], "relaxed_in": "r²SCAN", "starting_structure": "a calculated one from the Alexandria database"}, "ground_state": {"method": "r²SCAN", "program": "our DFT code", "energy_above_hull_meV_per_atom": 78, "magnetic_order": "none"}, "notes_on_the_results": {"notes": ["Within 1.5 eV of the Fermi level the density of states, per eV and atom and averaged over about 0.1 eV, is highest (1.03) at −0.45 eV. It stays above half of that from −0.62 to −0.03 eV. Within 1.5 eV of the Fermi level it is lowest (0.22) at −0.85 eV."]}, "run_times": {"this_property": ["Our DFT code, r²SCAN single point with density of states (10 atoms, 250 k-points, 1,458-point k-mesh for the density of states): 17 s on 16 vCPUs (AMD EPYC)."]}}